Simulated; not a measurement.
{"formula": "Li2MgSi", "space_group": "P-43m", "property": "point defect", "of": {"defect": "P on Si's site"}, "method": {"name": "HSE06 supercell at one k-point, with the atoms held where r²SCAN left them after a search in PBEsol, and corrected for its size", "program": "VASP 6.6.1, with our DFT code for the band gap and the permittivities, and pydefect 0.10.1 for the correction"}, "notes": ["Only the nearest neighbours are listed, so longer bonds may be left out.", "A shallow level's depth isn't the hybrid's own, since the model takes its mass and permittivity from the study in r²SCAN.", "The remaining notes are on the crystal's structure and ground state.", "A real form can lie above another if it is made at high pressure or temperature. DFT can also misrank two forms, as r²SCAN puts rutile above anatase, and hcp Co above bcc."], "caution": "Some of these results are doubtful; see the notes after them.", "values": {"host_band_gap_eV": 0.49, "stable_charges": [1, 0], "transition_levels": [{"charges": "+1/0", "above_valence_band_eV": 0.48, "below_conduction_band_eV": 0.02, "kind": "shallow donor"}]}, "structure": {"cell": {"a": 6.348}, "sites": [["Li", "1a", 0, 0, 0], ["Li", "3d", 0.5, 0, 0], ["Li", "4e", 0.227, 0.227, 0.227], ["Mg", "1b", 0.5, 0.5, 0.5], ["Mg", "3c", 0, 0.5, 0.5], ["Si", "4e", 0.7526, 0.7526, 0.7526]], "relaxed_in": "r²SCAN", "starting_structure": "a calculated one from the Materials Project"}, "ground_state": {"method": "r²SCAN", "program": "our DFT code", "energy_above_hull_meV_per_atom": 7, "magnetic_order": "none"}, "notes_on_the_results": {"notes": ["Charges from +1 to −1 were calculated, in a supercell of 64 atoms whose images lie 11.0 Å apart. There, at one mean-value k-point, away from Γ, VASP relaxed ten defect structures with PBEsol, and then, with r²SCAN, the best at each charge that the defect held. A relaxation stops, often at its first step in the second functional, once it is predicted to gain under 4 meV more in the first or 8 meV in the second, and that gain is counted. One that runs out of steps may have up to 50 meV left. The size correction (after Kumagai and Oba) uses a static permittivity of 25, from our DFT code's perturbation theory with r²SCAN. That functional gives this crystal a direct gap of only 0.46 eV, so the permittivity is a rough one, from a coarse k-mesh that avoids the points of high symmetry.", "VASP then ran HSE06 on two of the defect's structures and on the perfect cell, with the atoms held. Those are the states that were stable in r²SCAN or might become so, and the hybrid hasn't tested any other charge. The valence-band top is the perfect cell's highest level, moved by r²SCAN's step from its k-point to the true top, and the gap of 0.5 eV is HSE06's by our DFT code.", "As the Fermi level rises through the gap, the defect's charge goes from +1 to 0. (+1/0) is shallow: no deeper state of its electron was found, and a hydrogen-like model with a calculated band mass of 0.82 free-electron masses binds it by roughly 0.018 eV. No negative state was found to be stable in the gap.", "Counting from the valence-band top, the study from r²SCAN's energies, in the same gap, has (+1/0) shallow, about 0.018 eV from the conduction-band bottom by a hydrogen-like model.", "At a charge of +1, it has 7 Li at 2.68 to 3.14 Å and 4 Mg at 2.74 to 2.78 Å, where Si had 7 Li at 2.72 to 3.02 Å and 4 Mg at 2.76 Å.", "In HSE06 some of the charge is in a band at a charge of 0, so that state is left out.", "At a charge of −1 the extra electrons spread widely from each of the search's usual starting structures that settled in PBEsol, whose conduction band lies too low. So four distorted starting structures were relaxed again at a k-point where that band lies 0.63 eV higher. None gave a settled structure with those electrons localised in the gap. A DX centre isn't ruled out.", "These further numbers aren't settled. A state at a charge of 0 isn't counted, since some of the charge is in a band. If it is counted, then by HSE06's own states, at +1 and 0, (+1/0) lies 0.03 eV inside the conduction band. The energy of so spread an electron depends on the cell. At its one k-point, the perfect crystal's lowest empty level lies 0.27 eV above the conduction-band bottom, and the electron gains up to 0.13 eV by exchange with itself.", "The remaining notes are on the crystal's structure and ground state.", "The crystal lies 7 meV per atom above another structure of this formula, one from our own calculations in space group P6_3mc.", "In r²SCAN, a gap as narrow as this crystal's is often half the real one, or less."], "on_the_method": {"known_error": "Twenty donors' levels were 0.13 eV from measured ones on average, but the eight deeper than 0.1 eV were 0.3 off and the worst 1.2."}}, "run_times": {"this_property": ["Our DFT code, r²SCAN single point (16 atoms, 54 k-points): 8 s on 4 vCPUs (AMD EPYC).", "Our DFT code, HSE06 single point with band energies (16 atoms, 54 k-points, bands at 2 k-points): 37 s on 16 vCPUs (AMD EPYC).", "Our DFT code, r²SCAN single point with band energies (16 atoms, 5×5×5 k-mesh, bands at 4 k-points): 8 s on 4 vCPUs (AMD EPYC).", "Our DFT code, r²SCAN DFPT permittivity and Born charges with their ground state (16 atoms, 32 k-points): 2.0 min on 4 vCPUs (AMD EPYC).", "Our DFT code, r²SCAN DFPT Γ-point phonons with their ground state (16 atoms, 32 k-points): 2.8 min on 16 vCPUs (AMD EPYC).", "pydefect, finite-size charge corrections, 10 runs: 2 to 3 s each on 4 vCPUs (AMD EPYC), summing to 23 s.", "Its runs, timed or not, include those on the perfect crystal, and the semilocal search for the defect's structures."]}}